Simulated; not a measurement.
{"formula": "(NH3OH)3PO4", "space_group": "R3c", "property": "electric field gradients and quadrupole couplings", "method": {"name": "r²SCAN+rVV10", "program": "dft", "known_error": "In our tests on 74 crystals, 83 quadrupole couplings of various elements lay typically 10% from the measured ones, and within 25% four times in five, though small ones can be far off."}, "notes": ["The gradients are for atoms at rest. Vzz is the tensor's principal value of largest size. A coupling is the size of eQVzz/h, for the isotope's tabulated quadrupole moment Q (Stone, IAEA, INDC(NDS)-0833, 2021). A site's number counts its element's sites in the structure's order.", "Our tests had no ²H, and no ¹⁴N in a molecule. Where water or a CH₃, NH₃ or NH₄ group turns, a measured coupling is an average, and can be far smaller.", "The remaining notes are on the crystal's structure and ground state.", "In a crystal of molecules, the gap in r²SCAN+rVV10 was typically 35 to 45% narrower than by G₀W₀ in our tests."], "values": {"sites": {"N": {"Vzz_1e21_V_per_m2": 9.25, "asymmetry": 0.18, "Vzz_axis": "towards a neighbouring O", "isotope": "14N", "quadrupole_coupling_size_MHz": 4.57, "highest_NQR_line_MHz": 3.63}, "H1": {"Vzz_1e21_V_per_m2": 2.91, "asymmetry": 0.13, "isotope": "2H", "quadrupole_coupling_size_MHz": 0.201, "highest_NQR_line_MHz": 0.157}, "H2": {"Vzz_1e21_V_per_m2": 2.16, "asymmetry": 0.07, "isotope": "2H", "quadrupole_coupling_size_MHz": 0.149, "highest_NQR_line_MHz": 0.115}, "H3": {"Vzz_1e21_V_per_m2": 1.75, "asymmetry": 0.4, "isotope": "2H", "quadrupole_coupling_size_MHz": 0.121, "highest_NQR_line_MHz": 0.103}, "H4": {"Vzz_1e21_V_per_m2": 1.99, "asymmetry": 0.06, "isotope": "2H", "quadrupole_coupling_size_MHz": 0.138, "highest_NQR_line_MHz": 0.105}, "P": {"Vzz_1e21_V_per_m2": -0.27, "asymmetry": 0.0}, "O1": {"Vzz_1e21_V_per_m2": 7.82, "asymmetry": 0.0, "isotope": "17O", "quadrupole_coupling_size_MHz": 4.84, "highest_NQR_line_MHz": 1.45}, "O2": {"Vzz_1e21_V_per_m2": 25.6, "asymmetry": 0.63, "isotope": "17O", "quadrupole_coupling_size_MHz": 15.8, "highest_NQR_line_MHz": 4.45}, "O3": {"Vzz_1e21_V_per_m2": 8.44, "asymmetry": 0.3, "isotope": "17O", "quadrupole_coupling_size_MHz": 5.22, "highest_NQR_line_MHz": 1.54}}}, "structure": {"cell": {"a": 10.578, "c": 10.915}, "sites": [["N", "18b", 0.0668, 0.5188, 0], ["H", "18b", 0.0555, 0.2643, 0.4057], ["H", "18b", 0.0619, 0.1705, 0.2818], ["H", "18b", 0.1464, 0.4575, 0.6064], ["H", "18b", 0.1542, 0.3612, 0.2798], ["P", "6a", 0, 0, 0.0766], ["O", "6a", 0, 0, 0.2181], ["O", "18b", 0.0267, 0.2735, 0.8795], ["O", "18b", 0.1578, 0.0637, 0.5286]], "relaxed_in": "r²SCAN+rVV10", "starting_structure": "a calculated one from the Materials Cloud three-dimensional crystals database, as copied in the data set Massive Atomic Diversity"}, "ground_state": {"method": "r²SCAN+rVV10", "program": "dft", "energy_above_hull_meV_per_atom": 241, "magnetic_order": "none"}, "notes_on_the_results": {"notes": ["By Löwdin's projections, N's p orbital along the axis of Vzz holds 0.99 electrons, and the two across it 1.43 each on average. These counts move charge from anions to cations, so they compare only between sites with like neighbours, and to about 0.03 electron. In our tests such counts followed large changes of a gradient, but not always those of about 10%."]}, "run_times": {"this_property": ["r²SCAN+rVV10 single point with electric field gradients (46 atoms, 128 k-points): 20 s on 16 vCPUs (Intel Xeon).", "r²SCAN+rVV10 single point (46 atoms, 128 k-points): 21 s on 16 vCPUs (Intel Xeon).", "Together these used 11 vCPU-minutes."]}}